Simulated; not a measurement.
{"material": "amorphous Ta₆₇Ge₂₄Ba₉ oxide", "nominal_atomic_percent": {"Ba": 2.77, "Ge": 7.4, "O": 69.18, "Ta": 20.65}, "how_its_cells_were_made": "The learned potential PET-MAD-S 1.6 cooled 6 melts of about 97 atoms (starting temperature 4200 to 4500 K) at 92 to 98 K/ps, with its pressure corrected to DFT's, to 45% of their starting temperature, and then to 300 K in a few ps. VASP, in r²SCAN+rVV10 without spin, then relaxed each glass's atoms and volume at 0 K. Springs kept the hot anions from pairing. So fast a quench leaves more disorder than a real glass has, and the composition may really crystallise or unmix.", "cell": "Number 6 of 6. One cell's values scatter about the glass's.", "atoms_in_the_cell": {"Ba": 3, "Ge": 7, "O": 67, "Ta": 20}, "structure": {"method": "A learned potential's quench, last relaxed in r²SCAN+rVV10 by our DFT code.", "cubic_cell_side_angstrom": 11.228, "positions_angstrom": {"Ba": [[4.22, 7.33, 1.68], [6.36, 2.73, 2.07], [1.74, 4.25, 3.97]], "Ge": [[11.15, 5.08, 7.35], [3.51, 7.0, 9.12], [9.25, 8.04, 5.12], [8.84, 5.36, 0.14], [6.87, 6.14, 4.03], [1.5, 1.15, 1.2], [10.96, 8.23, 7.72]], "O": [[1.58, 4.84, 6.95], [6.18, 8.96, 5.61], [10.6, 7.71, 10.78], [8.41, 1.46, 8.83], [5.36, 4.75, 0.79], [6.35, 2.89, 10.32], [10.47, 4.87, 5.76], [9.64, 10.19, 11.03], [2.35, 5.42, 0.93], [10.84, 7.82, 4.45], [5.51, 6.25, 5.19], [6.17, 7.65, 7.9], [9.28, 1.55, 1.71], [7.78, 0.15, 5.81], [0.31, 6.32, 2.18], [1.46, 8.21, 0.73], [10.65, 3.77, 8.4], [10.7, 6.53, 8.19], [4.55, 4.31, 8.98], [8.43, 3.97, 1.08], [0.4, 10.65, 5.94], [9.04, 2.15, 4.8], [8.4, 6.47, 4.94], [7.64, 8.12, 10.01], [8.07, 3.62, 6.52], [6.42, 10.42, 8.88], [4.49, 0.86, 9.67], [6.95, 0.44, 0.03], [7.32, 4.41, 3.94], [0.72, 2.06, 4.87], [3.78, 6.31, 7.51], [2.34, 0.18, 2.35], [5.66, 9.55, 3.0], [10.63, 4.98, 0.09], [6.28, 1.69, 7.64], [2.0, 10.45, 10.4], [3.59, 8.66, 6.0], [10.3, 2.46, 10.78], [10.32, 11.18, 3.53], [1.24, 8.3, 6.87], [2.32, 1.78, 11.04], [7.58, 0.08, 2.77], [2.68, 10.88, 7.81], [10.55, 9.16, 1.84], [11.18, 9.38, 9.02], [5.51, 0.55, 4.46], [0.15, 0.07, 0.83], [7.69, 5.34, 10.05], [9.5, 8.55, 6.78], [2.88, 11.07, 4.96], [7.99, 9.42, 1.44], [4.93, 6.66, 10.17], [3.62, 2.51, 3.42], [0.57, 0.98, 9.0], [2.66, 2.48, 8.25], [4.89, 0.55, 1.83], [3.98, 3.79, 5.96], [8.68, 6.77, 1.12], [3.96, 8.7, 8.98], [9.99, 1.41, 7.0], [1.94, 6.58, 9.73], [2.28, 8.14, 3.39], [8.43, 9.22, 4.17], [0.77, 2.63, 1.88], [10.08, 3.97, 3.19], [6.42, 6.83, 2.59], [5.47, 9.23, 0.13]], "Ta": [[3.8, 0.74, 3.52], [9.42, 10.84, 1.92], [0.58, 8.02, 2.83], [5.07, 7.61, 6.39], [5.87, 8.8, 9.45], [6.19, 10.47, 1.4], [5.84, 4.79, 10.3], [10.19, 3.11, 1.4], [0.41, 9.61, 10.89], [3.3, 4.15, 7.52], [0.97, 6.29, 0.23], [10.69, 0.88, 5.19], [10.32, 2.03, 8.98], [6.35, 1.17, 9.54], [6.8, 10.34, 4.47], [8.88, 8.37, 0.1], [7.98, 1.74, 6.82], [9.01, 4.05, 4.81], [2.18, 9.95, 6.32], [2.59, 0.9, 9.34]]}}, "density": {"method": "The volume that VASP's r²SCAN+rVV10 gave after the learned potential's quench.", "known_error": "It was 4% from the measured density (root mean square) in 45 oxide glasses and dense films.", "g_per_cm3": 6.58}, "thermal_conductivity": {"method": "Calculated by the harmonic theory of Allen and Feldman, in r²SCAN+rVV10 without spin, by our plane-wave PAW DFT code. That relaxed the cell's atoms again at its volume, to 0.003 eV/Å, and found its force constants by perturbation theory, at 500 eV and Γ. They were interpolated to 4×4×4 wavevectors, with the long-ranged forces of the Born charges. A mode's diffusivity sums its couplings to the others by the heat flux, and we gave that sum's delta function a Gaussian's standard deviation of 1.1 meV, which is four spacings of the lower half of the modes. The modes have Bose–Einstein statistics, and the structure is frozen at every temperature. Anharmonicity, the long free paths of sound waves, any electrons' heat and a film's interfaces are left out.", "known_error": "It usually reads low, and it failed its check on films. For about 55 bulk oxide glasses at room temperature, it gave a median 0.8 of the measured value, and 0.65 to 1.1 for eight in ten. About a quarter of those were measured as diffusivities, which we multiplied by our own heat capacities. For 19 oxide and nitride films the median was 0.8 too, but that range was 0.5 to 1.6, and it predicted the changes between one laboratory's films no better than assuming none. In–Zn and In–Ga–Zn oxides read 0.45 to 0.75, and no oxide of Hf or Zr could be checked. Other temperatures are nearly unchecked, and the cold values can be much lower still, as Si₃N₄'s was at 100 K.", "at_300_k_w_per_m_k": 0.614, "along_x_y_and_z_at_300_k_w_per_m_k": [0.596, 0.589, 0.658], "by_temperature_w_per_m_k": {"100 K": 0.347, "150 K": 0.451, "200 K": 0.523, "250 K": 0.576, "300 K": 0.614, "400 K": 0.666, "500 K": 0.697, "600 K": 0.716}}, "dielectric_response": {"method": "Perturbation theory in r²SCAN+rVV10 by our DFT code, on a shifted 2×2×2 mesh, with the ions' part from the harmonic modes at Γ. One soft mode can dominate that part in a cell.", "known_error": "These weren't themselves checked against measurements. In 356 oxide cells both constants were a median 2% above those of a method in VASP, whose static constant erred by about 25% against measured oxides. That one was 1.6 to 1.8 times too high for five of nine films with much La or Zr, and only 0.4 to 0.6 of the four highest measured constants, those of Nb₂O₅, SrTa₂O₆, LaLuO₃ and a bismuth borate.", "electronic_dielectric_constant": 3.78, "static_dielectric_constant": 16.1, "mean_born_charges_e": {"Ba": 2.88, "Ge": 3.72, "O": -2.26, "Ta": 5.84}}, "run_times": ["r²SCAN+rVV10 relaxation, perturbation theory with a field and Allen–Feldman sums in our DFT code (97 atoms): 605 s on 16 vCPUs (AMD EPYC)."]}